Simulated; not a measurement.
{"material": "P-3m1 PtSe₂(0001) on I-42d AgInTe₂(001)", "family": "metals on semiconductors and insulators", "design": {"substrate": "AgInTe2", "film": "PtSe2", "fit": 1}, "method": "One abrupt interface between two stoichiometric slabs in vacuum, at 0 K, with the film strained to the substrate. Indices are on the axes of each space group's standard setting. Each crystal was relaxed beforehand in r²SCAN+rVV10 in VASP. The learned potential PET-MAD ranked its faces and endings, and with D3 chose the arrangement, and but for magnetic metals and some other magnets set the film's thinning and inner displacements and each slab's far face, which DFT holds as they are. r²SCAN+rVV10 in our DFT code (PAW, 480 eV, dipole correction) relaxed up to 6 Å on each side of the interface, and the same atoms of each slab alone, for up to three pairs of endings. The values are those of the pair with the highest work of separation less the cost of its two cuts, which is the potential's less what the bare slabs gain in DFT. Band edges are those of the unstrained bulk crystals in HSE06, plus any spin–orbit shift from r²SCAN in VASP, lined up by the atoms' potentials in each slab's middle, and followed to the interface along any field there.", "check_against_measurements": {"summary": "The barriers were compared with published measurements on 249 pairs, whatever face was measured and with a pair's two barriers related by its measured gap, and were 0.45 eV off for electrons and 0.53 for holes (root mean square), with the largest misses on wide gaps. Their differences between two substrates under one metal beat predicting none, though for electrons only narrowly without the gaps of over 5 eV, but those between two metals on one substrate didn't: they were 0.44 eV off against 0.38, though 70% of those measured at 0.2 eV or more had the right sign. The works were compared with those of 62 pairs, mostly from liquid drops on ceramics or glass and then raised by 28% (the median by which the solid metals' calculated surface energies exceed their liquids' measured surface tensions), and were 0.76 J/m² too high on average, most of all on nitrides, SiC and diamond, and their differences were worse than predicting none (1.04 against 0.54 J/m²). The dipole is unchecked. Where two metals' barriers were calculated to differ by 0.65 eV or more, the measured difference was typically a third of that, so a ranking of metals is the calculation's, and may not hold in real contacts. The 25 electron barriers that were calculated at 0.6 eV or less, with 1.5 eV or more for holes, were 0.5 eV too low on average. About a fifth of the library was added after this comparison: most of its magnets, ordered alloys and semimetals, every crystal of over 24 atoms, and those with Pr, Nd or a noble gas. Eleven electron barriers with those metals, seven of them Cr's, were then 0.77 eV off, or 0.43 without Cr on BN, which was 2.2 eV too low. Three more were stopped unfinished.", "properties": {"electron barrier": {"bar": "missed, with an error in a change of substrate of 0.63 eV, against a bar of 0.40 and 1.31 for predicting no change", "least_change_taken_as_resolved": "0.65 eV"}, "hole barrier": {"bar": "missed, with an error in a change of substrate of 0.80 eV, against a bar of 0.40 and 1.71 for predicting no change", "least_change_taken_as_resolved": "0.8 eV"}}, "failed": {"a barrier's change between two metals on one substrate": "an error of 0.44 eV, against a bar of 0.40 and 0.38 for predicting no change", "work of separation": "an error in a change of 1.04 J/m², against a bar of 0.45 and 0.54 for predicting no change"}}, "known_limit": "Against measurements of liquid metals on crystals with a gap, this method's works of separation did worse than predicting no change. They are those of ideal, clean faces, and can be many times the measured ones, above all on diamond, SiC and nitrides. Our DFT code often warns that a k-mesh, which is shifted off Γ, lacks the crystal's symmetry. For 107 bulk crystals with that warning, the HSE06 gaps were within 0.1 eV of VASP's. Its effect on the slabs is untested.", "warnings": ["Nothing tests how far the two crystals would react in time, or whether this interface could be grown. Other faces, endings or oxygen contents can give very different values."], "caution": "Some of these results are doubtful; see the notes after them.", "substrate": {"formula": "AgInTe2", "space_group": "I-42d", "lattice_lengths_A": [6.496, 6.496, 12.691], "face": "(001)", "cells_in_the_ending": 1, "outer_planes_before_relaxing": "Te, AgIn at 1.6 Å (the cut goes through a plane of Te₂, and leaves it partly filled, with Te)", "on_the_relaxed_bare_face": "each element's outermost atom lies at a depth of 0.0 Å for Te, 1.8 Å for Ag and 2.1 Å for In", "hse06_gap_eV": 0.8, "r2scan_rvv10_gap_without_spin_orbit_coupling_eV": 0.55, "spin_orbit_coupling_included": true, "bare_ionisation_energy_eV": 5.77, "bare_electron_affinity_eV": 4.97}, "film": {"formula": "PtSe2", "space_group": "P-3m1", "lattice_lengths_A": [3.73, 3.73, 5.346], "face": "(0001)", "cells_in_the_ending": 1, "outer_planes_before_relaxing": "Se, Pt at 1.3 Å, Se at 2.6 Å", "on_the_relaxed_bare_face": "each element's outermost atom lies at a depth of 0.0 Å for Se and 1.3 Å for Pt", "note": "The lattice lengths are the unstrained crystal's, and the bare levels the strained film's.", "bare_work_function_eV": 4.99}, "fit": "10 cells of PtSe₂(0001) on 3 of AgInTe₂(001), with [1-100] along [100], in 126.6 Å² and 174 atoms; the film is strained by +4.5% and +0.5% in the plane and −3.5% along its normal", "values": {"electron_barrier_eV": -0.14, "hole_barrier_eV": 0.93, "work_of_separation_J_per_m2": 0.18, "shortest_distance_across_A": 3.27, "interface_dipole_eV": 0.15}, "standard_errors": {"electron_barrier_eV": 0.2, "hole_barrier_eV": 0.2, "interface_dipole_eV": 0.2}, "definitions": {"electron_barrier_eV": "The substrate's conduction edge less the Fermi level.", "hole_barrier_eV": "The Fermi level less the substrate's valence edge.", "work_of_separation_J_per_m2": "The energy to part the interface into two relaxed slabs, with the film still strained.", "shortest_distance_across_A": "The shortest distance between an atom of the substrate and one of the film.", "interface_dipole_eV": "How far joining raises the film's levels against the substrate's, from where a common vacuum level puts them.", "standard_errors": "Rough allowances for tied endings, a field in a slab, charge in r²SCAN's bands or a semimetal's gap on the k-mesh. They aren't statistical, and leave out the method's own error."}, "search": ["the learned potential PET-MAD, with D3's dispersion, relaxed 32 placings, and has a work of separation of 0.17 J/m² for this one", "AgInTe₂ ends, before relaxing and in one cell of its face, in Te, AgIn at 1.6 Å (the cut goes through a plane of Te₂, and leaves it partly filled, with Te)", "PtSe₂ ends, before relaxing and in one cell of its face, in Se, Pt at 1.3 Å, Se at 2.6 Å"], "other_endings": [], "bonding": "shortest distance across 3.27 Å (Se–Te, the film's atom first); contacts within 1.17 times their covalent radii and 0.7 Å of both atoms' shortest: none", "structure": {"cell_A": [[6.496, 0.0, 0.0], [0.0, 19.489, 0.0], [0.0, 0.0, 51.84]], "symbols": "Te Ag In Te Te Ag In Te Te Ag In Te Te Ag In Te Te Ag In Te Te Ag In Te Te Ag In Te Te Ag In Te Te Ag In Te Te Ag In Te Te Ag In Te Te Ag In Te Te Ag In Te Te Ag In Te Te Ag In Te Te Ag In Te Te Ag In Te Te Ag In Te Te Ag In Te Te Ag In Te Te Ag In Te Se Pt Se Se Pt Se Se Pt Se Se Pt Se Se Pt Se Se Pt Se Se Pt Se Se Pt Se Se Pt Se Se Pt Se Se Pt Se Se Pt Se Se Pt Se Se Pt Se Se Pt Se Se Pt Se Se Pt Se Se Pt Se Se Pt Se Se Pt Se Se Pt Se Se Pt Se Se Pt Se Se Pt Se Se Pt Se Se Pt Se Se Pt Se Se Pt Se Se Pt Se Se Pt Se", "substrate_atoms": 84, "positions_from_the_learned_potential_A": [[4.59, 5.43, 6.66], [4.15, 3.6, 8.52], [5.99, 19.08, 8.82], [1.65, 4.73, 9.96], [4.76, 1.65, 10.28], [3.06, 6.34, 11.72], [0.05, 3.26, 11.75], [4.87, 4.9, 13.31], [1.62, 1.6, 13.31], [0.0, 0.0, 14.9], [3.25, 3.25, 14.9], [4.9, 1.62, 16.49], [1.6, 4.87, 16.49], [0.0, 3.25, 18.07], [3.25, 0.0, 18.07], [1.62, 1.65, 19.66], [4.87, 4.84, 19.66], [3.25, 3.25, 21.24], [0.0, 0.0, 21.24], [1.65, 4.87, 22.83], [4.84, 1.62, 22.83], [3.11, 0.17, 24.46], [0.01, 3.2, 24.39], [4.89, 4.97, 25.89], [1.48, 1.61, 26.2], [0.4, 18.57, 27.66], [2.79, 3.79, 27.34], [2.18, 5.21, 29.52], [4.59, 11.93, 6.66], [4.15, 10.09, 8.52], [5.99, 6.09, 8.82], [1.65, 11.23, 9.96], [4.76, 8.14, 10.28], [3.06, 12.83, 11.72], [0.05, 9.76, 11.75], [4.87, 11.4, 13.31], [1.62, 8.09, 13.31], [0.0, 6.5, 14.9], [3.25, 9.74, 14.9], [4.9, 8.12, 16.49], [1.6, 11.37, 16.49], [0.0, 9.74, 18.07], [3.25, 6.5, 18.07], [1.62, 8.15, 19.66], [4.87, 11.34, 19.66], [3.25, 9.74, 21.24], [0.0, 6.5, 21.24], [1.65, 11.37, 22.83], [4.84, 8.12, 22.83], [3.09, 6.69, 24.45], [0.04, 9.67, 24.38], [4.95, 11.47, 25.87], [1.49, 8.12, 26.22], [0.29, 5.57, 27.7], [2.81, 10.34, 27.27], [2.33, 11.89, 29.39], [4.59, 18.42, 6.66], [4.15, 16.59, 8.52], [5.99, 12.59, 8.82], [1.65, 17.72, 9.96], [4.76, 14.64, 10.28], [3.06, 19.33, 11.72], [0.05, 16.26, 11.75], [4.87, 17.89, 13.31], [1.62, 14.59, 13.31], [0.0, 12.99, 14.9], [3.25, 16.24, 14.9], [4.9, 14.62, 16.49], [1.6, 17.87, 16.49], [0.0, 16.24, 18.07], [3.25, 12.99, 18.07], [1.62, 14.64, 19.66], [4.87, 17.84, 19.66], [3.25, 16.24, 21.24], [0.0, 12.99, 21.24], [1.65, 17.87, 22.83], [4.84, 14.62, 22.83], [3.14, 13.13, 24.44], [0.01, 16.2, 24.36], [4.95, 17.98, 25.88], [1.49, 14.59, 26.13], [0.37, 12.16, 27.62], [2.86, 16.72, 27.27], [2.28, 18.09, 29.48], [2.39, 1.21, 45.18], [3.45, 18.75, 43.93], [1.27, 18.75, 42.69], [2.29, 1.22, 40.05], [3.36, 18.76, 38.79], [1.17, 18.76, 37.54], [2.19, 1.21, 34.92], [3.25, 18.75, 33.69], [1.04, 18.77, 32.45], [2.39, 5.11, 45.18], [3.45, 3.16, 43.93], [1.27, 3.16, 42.69], [2.29, 5.11, 40.05], [3.36, 3.17, 38.79], [1.17, 3.16, 37.54], [2.19, 5.11, 34.92], [3.25, 3.16, 33.68], [1.05, 3.15, 32.42], [5.64, 3.16, 45.18], [0.21, 1.21, 43.93], [4.52, 1.21, 42.69], [5.54, 3.17, 40.05], [0.11, 1.22, 38.79], [4.42, 1.22, 37.54], [5.43, 3.17, 34.93], [6.49, 1.22, 33.7], [4.31, 1.21, 32.43], [2.39, 9.01, 45.18], [3.45, 7.06, 43.93], [1.27, 7.06, 42.69], [2.29, 9.01, 40.05], [3.36, 7.06, 38.79], [1.17, 7.06, 37.54], [2.19, 9.0, 34.91], [3.25, 7.05, 33.67], [1.05, 7.05, 32.42], [5.64, 7.06, 45.18], [0.21, 5.11, 43.93], [4.52, 5.11, 42.69], [5.54, 7.06, 40.05], [0.11, 5.12, 38.79], [4.42, 5.11, 37.54], [5.42, 7.04, 34.92], [6.5, 5.1, 33.68], [4.33, 5.1, 32.42], [2.39, 12.9, 45.18], [3.45, 10.95, 43.93], [1.27, 10.95, 42.69], [2.29, 12.91, 40.05], [3.36, 10.96, 38.79], [1.17, 10.96, 37.54], [2.19, 12.9, 34.9], [3.25, 10.95, 33.67], [1.05, 10.94, 32.43], [5.64, 10.95, 45.18], [0.21, 9.01, 43.93], [4.52, 9.0, 42.69], [5.54, 10.96, 40.05], [0.11, 9.01, 38.79], [4.42, 9.01, 37.54], [5.44, 10.96, 34.91], [6.49, 9.0, 33.69], [4.31, 9.0, 32.42], [2.39, 16.8, 45.18], [3.45, 14.85, 43.93], [1.27, 14.85, 42.69], [2.29, 16.81, 40.05], [3.36, 14.86, 38.79], [1.17, 14.86, 37.54], [2.19, 16.79, 34.91], [3.25, 14.85, 33.66], [1.06, 14.85, 32.4], [5.64, 14.85, 45.18], [0.21, 12.9, 43.93], [4.52, 12.9, 42.69], [5.54, 14.86, 40.05], [0.11, 12.91, 38.79], [4.42, 12.91, 37.54], [5.43, 14.85, 34.9], [6.5, 12.9, 33.67], [4.31, 12.9, 32.4], [5.64, 18.75, 45.18], [0.21, 16.8, 43.93], [4.52, 16.8, 42.69], [5.54, 18.76, 40.05], [0.11, 16.81, 38.79], [4.42, 16.81, 37.54], [5.43, 18.73, 34.93], [6.49, 16.8, 33.67], [4.31, 16.81, 32.41]], "relaxed_positions_A": [[4.59, 5.43, 6.66], [4.15, 3.6, 8.52], [5.99, 19.08, 8.82], [1.65, 4.73, 9.96], [4.76, 1.65, 10.28], [3.06, 6.34, 11.72], [0.05, 3.26, 11.75], [4.87, 4.9, 13.31], [1.62, 1.6, 13.31], [0.0, 0.0, 14.9], [3.25, 3.25, 14.9], [4.9, 1.62, 16.49], [1.6, 4.87, 16.49], [0.0, 3.25, 18.07], [3.25, 0.0, 18.07], [1.62, 1.65, 19.66], [4.87, 4.84, 19.66], [3.25, 3.25, 21.24], [0.0, 0.0, 21.24], [1.65, 4.87, 22.83], [4.84, 1.62, 22.83], [3.11, 0.16, 24.46], [0.02, 3.2, 24.42], [4.88, 4.95, 25.9], [1.49, 1.59, 26.21], [0.39, 18.56, 27.66], [2.78, 3.77, 27.39], [2.2, 5.28, 29.51], [4.59, 11.93, 6.66], [4.15, 10.09, 8.52], [5.99, 6.09, 8.82], [1.65, 11.23, 9.96], [4.76, 8.14, 10.28], [3.06, 12.83, 11.72], [0.05, 9.76, 11.75], [4.87, 11.4, 13.31], [1.62, 8.09, 13.31], [0.0, 6.5, 14.9], [3.25, 9.74, 14.9], [4.9, 8.12, 16.49], [1.6, 11.37, 16.49], [0.0, 9.74, 18.07], [3.25, 6.5, 18.07], [1.62, 8.15, 19.66], [4.87, 11.34, 19.66], [3.25, 9.74, 21.24], [0.0, 6.5, 21.24], [1.65, 11.37, 22.83], [4.84, 8.12, 22.83], [3.1, 6.66, 24.46], [0.04, 9.68, 24.4], [4.94, 11.44, 25.88], [1.5, 8.1, 26.22], [0.29, 5.6, 27.68], [2.8, 10.31, 27.32], [2.37, 11.97, 29.36], [4.59, 18.42, 6.66], [4.15, 16.59, 8.52], [5.99, 12.59, 8.82], [1.65, 17.72, 9.96], [4.76, 14.64, 10.28], [3.06, 19.33, 11.72], [0.05, 16.26, 11.75], [4.87, 17.89, 13.31], [1.62, 14.59, 13.31], [0.0, 12.99, 14.9], [3.25, 16.24, 14.9], [4.9, 14.62, 16.49], [1.6, 17.87, 16.49], [0.0, 16.24, 18.07], [3.25, 12.99, 18.07], [1.62, 14.64, 19.66], [4.87, 17.84, 19.66], [3.25, 16.24, 21.24], [0.0, 12.99, 21.24], [1.65, 17.87, 22.83], [4.84, 14.62, 22.83], [3.15, 13.11, 24.45], [0.02, 16.2, 24.39], [4.94, 17.97, 25.88], [1.5, 14.57, 26.12], [0.36, 12.18, 27.63], [2.87, 16.69, 27.31], [2.24, 18.06, 29.5], [2.39, 1.2, 45.12], [3.45, 18.74, 43.86], [1.27, 18.74, 42.62], [2.29, 1.21, 39.98], [3.36, 18.75, 38.73], [1.17, 18.74, 37.47], [2.18, 1.21, 34.93], [3.24, 18.75, 33.68], [1.03, 18.78, 32.45], [2.39, 5.1, 45.12], [3.45, 3.15, 43.86], [1.27, 3.15, 42.62], [2.29, 5.1, 39.98], [3.36, 3.16, 38.73], [1.17, 3.15, 37.47], [2.18, 5.11, 34.91], [3.24, 3.16, 33.67], [1.04, 3.14, 32.42], [5.64, 3.15, 45.12], [0.2, 1.2, 43.86], [4.51, 1.2, 42.62], [5.54, 3.15, 39.98], [0.11, 1.21, 38.73], [4.42, 1.2, 37.47], [5.42, 3.18, 34.93], [6.48, 1.22, 33.71], [4.3, 1.21, 32.42], [2.39, 8.99, 45.12], [3.45, 7.05, 43.86], [1.27, 7.04, 42.62], [2.29, 9.0, 39.98], [3.36, 7.05, 38.73], [1.17, 7.05, 37.47], [2.18, 9.0, 34.91], [3.24, 7.05, 33.66], [1.05, 7.06, 32.41], [5.64, 7.05, 45.12], [0.2, 5.1, 43.86], [4.51, 5.1, 42.62], [5.54, 7.05, 39.98], [0.11, 5.1, 38.73], [4.42, 5.1, 37.47], [5.42, 7.04, 34.92], [6.49, 5.1, 33.68], [4.32, 5.1, 32.41], [2.39, 12.89, 45.12], [3.45, 10.94, 43.86], [1.27, 10.94, 42.62], [2.29, 12.9, 39.98], [3.36, 10.95, 38.73], [1.17, 10.95, 37.47], [2.18, 12.9, 34.9], [3.24, 10.95, 33.66], [1.04, 10.94, 32.42], [5.64, 10.94, 45.12], [0.2, 8.99, 43.86], [4.51, 8.99, 42.62], [5.54, 10.95, 39.98], [0.11, 9.0, 38.73], [4.42, 9.0, 37.47], [5.42, 10.96, 34.91], [6.48, 9.0, 33.69], [4.3, 9.0, 32.4], [2.39, 16.79, 45.12], [3.45, 14.84, 43.86], [1.27, 14.84, 42.62], [2.29, 16.8, 39.98], [3.36, 14.85, 38.73], [1.17, 14.85, 37.47], [2.18, 16.79, 34.91], [3.24, 14.85, 33.65], [1.05, 14.85, 32.39], [5.64, 14.84, 45.12], [0.2, 12.89, 43.86], [4.51, 12.89, 42.62], [5.54, 14.85, 39.98], [0.11, 12.9, 38.73], [4.42, 12.9, 37.47], [5.42, 14.85, 34.9], [6.49, 12.9, 33.67], [4.31, 12.9, 32.4], [5.64, 18.74, 45.12], [0.2, 16.79, 43.86], [4.51, 16.79, 42.62], [5.54, 18.75, 39.98], [0.11, 16.8, 38.73], [4.42, 16.8, 37.47], [5.42, 18.73, 34.93], [6.49, 16.8, 33.67], [4.31, 16.8, 32.4]], "largest_force_eV_per_A": 0.039}, "notes_on_the_results": {"warnings": ["AgInTe₂'s bare levels, and so the dipole, are those of its partly filled plane, and may be far from a real surface's. So may the line-up, where the crystals hardly bond.", "The Fermi level has reached r²SCAN's own conduction band, whose carriers hold it back, so the barriers are less sure. The edges are read just behind the relaxed atoms.", "A negative barrier's size isn't reliable, since the edges were corrected after the charge had settled, and the k-mesh misses the band's extremum. It means that there is little or no barrier, and that the other is about the gap.", "PtSe₂ has few states at its Fermi level, which its faces, strain or doping can therefore move, and it's calculated without spin–orbit coupling. On this k-mesh its slab shows a gap of 0.18 eV, within which that level is unsure, and the standard errors allow half of it.", "The calculated cell of PtSe₂ differs in shape from its measured one by over 5%, so the fit and the strains may not be the real crystal's."]}, "run_times": ["structure search with the learned potential PET-MAD and D3 (174 atoms): 337 s on 16 vCPUs (AMD EPYC).", "r²SCAN+rVV10 potentials and edges of a bulk crystal in our DFT code (8 atoms): 6 s on 16 vCPUs (AMD EPYC).", "HSE06 band edges of a bulk crystal in our DFT code (8 atoms): 16 s on 16 vCPUs (AMD EPYC).", "r²SCAN+rVV10 relaxation of a slab in our DFT code, 3 runs (84 to 174 atoms): 104 to 761 s each on 16 vCPUs (AMD EPYC).", "r²SCAN+rVV10 single point of a slab in our DFT code (174 atoms): 443 s on 60 vCPUs (Intel Xeon).", "r²SCAN+rVV10 single point of a slab in our DFT code, 2 runs (84 to 90 atoms): 173 to 199 s each on 16 vCPUs (AMD EPYC)."]}